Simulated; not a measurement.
{"formula": "InCrTaO6", "space_group": "P4_2nm", "property": "effective masses", "method": {"name": "r²SCAN+U without spin–orbit coupling or phonons, as the bare bands' conductivity masses, averaged over each edge's carriers at 300 K", "program": "The DFT code and BoltzTraP2 26.3.1"}, "notes": ["A carrier's mass is the harmonic mean over directions.", "The distance to the next band is the least at one k-point, among the states within 0.1 eV of the edge.", "A density-of-states mass is that of one band with both spins which would hold as many carriers.", "The moments are held in their order, which a real crystal may have lost at 300 K. Another order, even of nearly the same energy, can halve or double a heavy mass.", "These masses can depend strongly on the U, and with the same U two codes differed by a quarter in one of our tests. Real carriers in such a crystal may hop as small polarons, which are left out.", "The remaining notes are on the crystal's structure and ground state.", "r²SCAN+U can choose the wrong magnetic order, or give one to a crystal that really has none."], "caution": "Some of these results are doubtful; see the notes after them.", "structure": {"cell": {"a": 4.678, "c": 9.289}, "sites": [["In", "2a", 0, 0, 0], ["Cr", "2a", 0, 0, 0.3316], ["Ta", "2a", 0, 0, 0.6641], ["O", "4c", 0.1827, 0.1827, 0.4965], ["O", "4c", 0.2031, 0.2031, 0.1817], ["O", "4c", 0.215, 0.215, 0.8196]], "relaxed_in": "r²SCAN+U (U = 1 eV on Cr)", "starting_structure": "a calculated one from the Alexandria database"}, "values": {"electron_mass_mₑ": 4.5, "electron_masses_by_direction_mₑ": {"in the ab plane": 3.5, "along c": 11}, "electron_density_of_states_mass_mₑ": 2.7, "effective_density_of_conduction_states_at_300_K_per_cm3": 1.1e+20, "conduction_bottom_at": "Γ", "distance_to_the_next_conduction_band_of_its_spin_eV": 0.0, "distance_to_the_conduction_bottom_of_the_other_spin_eV": 1.77, "hole_mass_mₑ": 2.8, "hole_masses_by_direction_mₑ": {"in the ab plane": 2.1, "along c": 10}, "hole_density_of_states_mass_mₑ": 2.7, "effective_density_of_valence_states_at_300_K_per_cm3": 1.1e+20, "valence_top_at": "Z", "distance_to_the_next_valence_band_of_its_spin_eV": 0.0, "distance_to_the_valence_top_of_the_other_spin_eV": 0.31}, "ground_state": {"method": "r²SCAN+U", "program": "dft", "energy_above_hull_meV_per_atom": 90, "magnetic_order": "ferromagnetic"}, "notes_on_the_results": {"notes": ["Two bands of one spin meet at the valence top, to within 5 meV.", "HSE06 puts the valence top at Γ, so the holes' masses may differ from these.", "The gap of these bands, 0.46 eV, is well under HSE06's, 1.82, but HSE06 can overstate the gaps of such compounds, so either may be the nearer.", "The real crystal may be a metal, without these band edges.", "The remaining notes are on the crystal's structure and ground state.", "In our tests on oxides of tetravalent or pentavalent Cr, so narrow a gap in r²SCAN with a U was typically a quarter of HSE06's. So it may be several times too narrow, though the only one that we could set against measurement was too wide."], "on_the_method": {"known_error": "We have no test on magnets or on bands as narrow as its electrons', whose masses depend strongly on the functional and the U, and whose real carriers often hop as small polarons."}}, "run_times": {"this_property": ["r²SCAN+U single point with band energies, 5 runs (18 atoms, 196 k-points, spin-polarised): from 20 s (bands at 40 k-points) to 58 s (bands at 320 k-points) on 16 vCPUs (AMD EPYC), summing to 3.2 min.", "BoltzTraP2, band interpolation and Boltzmann transport (18 atoms, 7 bands, 235 irreducible k-points): 5 s on 4 vCPUs (AMD EPYC).", "Together these used 52 vCPU-minutes."]}}